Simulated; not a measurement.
{"series": "Ions by the loss of X from CFClX2, in the gas", "what_changes": "the ligand X", "about": "These values are gathered from the members' own records, and the series may have further members that aren't given here. A pair of members is compared in the methods that have both. The methods disagree on it if two put it in opposite orders, each by more than any stated margin, and it's otherwise too close to tell if one is within that margin. Signs are counted likewise. A percentage is null where the mean size is within the margin. Agreement between methods doesn't show that they're right.", "quantities": [{"quantity": "the threshold at 0 K of dissociative attachment, with the electron on what is lost, in eV", "methods_and_checks": ["A threshold is the least energy that an electron has to bring for the parts at rest, with no barrier or resonance calculated, and a negative one means that the step gives out energy. Single points in PySCF, in a triple-zeta basis with diffuse functions (quadruple zeta for CCSD(T)), on ωB97X-D3(BJ) structures, with a shared spin–orbit shift and, unless the value is vertical, zero-point energy. A member may never have been made. Each ion has the lowest form that any start reached. Other isomers weren't searched for, and may lie lower. Thresholds of attachment aren't checked against measurements."], "members": [{"member": "e⁻ + CH2FCl → CHFCl + H⁻ (X = H)", "ωB97M-V": 3.42, "PBE0-D3(BJ)": 3.42, "r²SCAN-D4": 3.27, "B2GP-PLYP-D3(BJ)": 3.59, "CCSD(T)": 3.48}, {"member": "e⁻ + CFClBr2 → CFClBr + Br⁻ (X = Br)", "ωB97M-V": -0.75, "PBE0-D3(BJ)": -0.84, "r²SCAN-D4": -0.94, "B2GP-PLYP-D3(BJ)": -0.79, "CCSD(T)": -0.75}, {"member": "e⁻ + CFClI2 → CFClI + I⁻ (X = I)", "ωB97M-V": -1.14, "PBE0-D3(BJ)": -1.22, "r²SCAN-D4": -1.35, "B2GP-PLYP-D3(BJ)": -1.1, "CCSD(T)": -1.12}], "agreement": {"margin": 0.05, "all methods": {"on_each_member's_sign": {"agree": 3, "disagree": 0}, "on_each_pair's_order": {"agree": 3, "disagree": 0}}, "PBE0-D3(BJ) against ωB97M-V": {"on_each_member's_sign": {"agree": 3, "disagree": 0}, "on_each_pair's_order": {"agree": 3, "disagree": 0}, "mean_difference": -0.0567, "mean_absolute_difference_as_percent_of_the_mean_size": 3.2, "mean_absolute_difference_in_changes_between_members_as_percent_of_their_mean_size": 2.0}, "r²SCAN-D4 against ωB97M-V": {"on_each_member's_sign": {"agree": 3, "disagree": 0}, "on_each_pair's_order": {"agree": 3, "disagree": 0}, "mean_difference": -0.183, "mean_absolute_difference_as_percent_of_the_mean_size": 10.4, "mean_absolute_difference_in_changes_between_members_as_percent_of_their_mean_size": 1.3}, "B2GP-PLYP-D3(BJ) against ωB97M-V": {"on_each_member's_sign": {"agree": 3, "disagree": 0}, "on_each_pair's_order": {"agree": 3, "disagree": 0}, "mean_difference": 0.0567, "mean_absolute_difference_as_percent_of_the_mean_size": 4.7, "mean_absolute_difference_in_changes_between_members_as_percent_of_their_mean_size": 4.6}, "CCSD(T) against ωB97M-V": {"on_each_member's_sign": {"agree": 3, "disagree": 0}, "on_each_pair's_order": {"agree": 3, "disagree": 0}, "mean_difference": 0.0267, "mean_absolute_difference_as_percent_of_the_mean_size": 1.5, "mean_absolute_difference_in_changes_between_members_as_percent_of_their_mean_size": 1.3}}}, {"quantity": "the threshold at 0 K of dissociative ionisation, in eV", "methods_and_checks": ["A threshold is the least energy that an electron has to bring for the parts at rest, with no barrier or resonance calculated, and a negative one means that the step gives out energy. Single points in PySCF, in a triple-zeta basis with diffuse functions (quadruple zeta for CCSD(T)), on ωB97X-D3(BJ) structures, with a shared spin–orbit shift and, unless the value is vertical, zero-point energy. A member may never have been made. Each ion has the lowest form that any start reached. Other isomers weren't searched for, and may lie lower. The check that follows covers only the members that are marked as within it. On 16 measured thresholds of dissociative ionisation (of halomethanes, three hydrides and three carbonyls), ωB97M-V is off by a mean of 0.25 eV (2.1%), which passes the limit of 3% that was set beforehand, as do its trends."], "members": [{"member": "e⁻ + CH2FCl → CHFCl⁺ + H + 2 e⁻ (X = H)", "note": "It's within the check.", "ωB97M-V": 12.51, "PBE0-D3(BJ)": 12.51, "r²SCAN-D4": 12.47, "B2GP-PLYP-D3(BJ)": 12.52, "CCSD(T)": 12.62}, {"member": "e⁻ + CFClBr2 → CFClBr⁺ + Br + 2 e⁻ (X = Br)", "note": "It's within the check.", "ωB97M-V": 10.49, "PBE0-D3(BJ)": 10.55, "r²SCAN-D4": 10.5, "B2GP-PLYP-D3(BJ)": 10.51, "CCSD(T)": 10.61}, {"member": "e⁻ + CFClI2 → CFClI⁺ + I + 2 e⁻ (X = I)", "note": "It's within the check.", "ωB97M-V": 9.62, "PBE0-D3(BJ)": 9.68, "r²SCAN-D4": 9.58, "B2GP-PLYP-D3(BJ)": 9.67, "CCSD(T)": 9.7}], "agreement": {"margin": 0.05, "all methods": {"on_each_member's_sign": {"agree": 3, "disagree": 0}, "on_each_pair's_order": {"agree": 3, "disagree": 0}}, "PBE0-D3(BJ) against ωB97M-V": {"on_each_member's_sign": {"agree": 3, "disagree": 0}, "on_each_pair's_order": {"agree": 3, "disagree": 0}, "mean_difference": 0.04, "mean_absolute_difference_as_percent_of_the_mean_size": 0.4, "mean_absolute_difference_in_changes_between_members_as_percent_of_their_mean_size": 2.1}, "r²SCAN-D4 against ωB97M-V": {"on_each_member's_sign": {"agree": 3, "disagree": 0}, "on_each_pair's_order": {"agree": 3, "disagree": 0}, "mean_difference": -0.0233, "mean_absolute_difference_as_percent_of_the_mean_size": 0.3, "mean_absolute_difference_in_changes_between_members_as_percent_of_their_mean_size": 1.7}, "B2GP-PLYP-D3(BJ) against ωB97M-V": {"on_each_member's_sign": {"agree": 3, "disagree": 0}, "on_each_pair's_order": {"agree": 3, "disagree": 0}, "mean_difference": 0.0267, "mean_absolute_difference_as_percent_of_the_mean_size": 0.2, "mean_absolute_difference_in_changes_between_members_as_percent_of_their_mean_size": 1.4}, "CCSD(T) against ωB97M-V": {"on_each_member's_sign": {"agree": 3, "disagree": 0}, "on_each_pair's_order": {"agree": 3, "disagree": 0}, "mean_difference": 0.103, "mean_absolute_difference_as_percent_of_the_mean_size": 1.0, "mean_absolute_difference_in_changes_between_members_as_percent_of_their_mean_size": 1.4}}}, {"quantity": "the threshold at 0 K of dissociative attachment, with the electron on what remains, in eV", "methods_and_checks": ["A threshold is the least energy that an electron has to bring for the parts at rest, with no barrier or resonance calculated, and a negative one means that the step gives out energy. Single points in PySCF, in a triple-zeta basis with diffuse functions (quadruple zeta for CCSD(T)), on ωB97X-D3(BJ) structures, with a shared spin–orbit shift and, unless the value is vertical, zero-point energy. A member may never have been made. Each ion has the lowest form that any start reached. Other isomers weren't searched for, and may lie lower. Thresholds of attachment aren't checked against measurements."], "members": [{"member": "e⁻ + CH2FCl → CHFCl⁻ + H (X = H)", "ωB97M-V": 3.03, "PBE0-D3(BJ)": 3.09, "r²SCAN-D4": 3.01, "B2GP-PLYP-D3(BJ)": 3.07, "CCSD(T)": 3.06}, {"member": "e⁻ + CFClBr2 → CFClBr⁻ + Br (X = Br)", "ωB97M-V": 0.27, "PBE0-D3(BJ)": 0.41, "r²SCAN-D4": 0.26, "B2GP-PLYP-D3(BJ)": 0.32, "CCSD(T)": 0.27}, {"member": "e⁻ + CFClI2 → CFClI⁻ + I (X = I)", "ωB97M-V": -0.52, "PBE0-D3(BJ)": -0.39, "r²SCAN-D4": -0.6, "B2GP-PLYP-D3(BJ)": -0.4, "CCSD(T)": -0.51}], "agreement": {"margin": 0.05, "all methods": {"on_each_member's_sign": {"agree": 3, "disagree": 0}, "on_each_pair's_order": {"agree": 3, "disagree": 0}}, "PBE0-D3(BJ) against ωB97M-V": {"on_each_member's_sign": {"agree": 3, "disagree": 0}, "on_each_pair's_order": {"agree": 3, "disagree": 0}, "mean_difference": 0.11, "mean_absolute_difference_as_percent_of_the_mean_size": 8.6, "mean_absolute_difference_in_changes_between_members_as_percent_of_their_mean_size": 2.3}, "r²SCAN-D4 against ωB97M-V": {"on_each_member's_sign": {"agree": 3, "disagree": 0}, "on_each_pair's_order": {"agree": 3, "disagree": 0}, "mean_difference": -0.0367, "mean_absolute_difference_as_percent_of_the_mean_size": 2.9, "mean_absolute_difference_in_changes_between_members_as_percent_of_their_mean_size": 2.0}, "B2GP-PLYP-D3(BJ) against ωB97M-V": {"on_each_member's_sign": {"agree": 3, "disagree": 0}, "on_each_pair's_order": {"agree": 3, "disagree": 0}, "mean_difference": 0.07, "mean_absolute_difference_as_percent_of_the_mean_size": 5.5, "mean_absolute_difference_in_changes_between_members_as_percent_of_their_mean_size": 2.3}, "CCSD(T) against ωB97M-V": {"on_each_member's_sign": {"agree": 3, "disagree": 0}, "on_each_pair's_order": {"agree": 3, "disagree": 0}, "mean_difference": 0.0133, "mean_absolute_difference_as_percent_of_the_mean_size": 1.0, "mean_absolute_difference_in_changes_between_members_as_percent_of_their_mean_size": 0.8}}}]}